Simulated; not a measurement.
{"formula": "Mn2Ge3O8", "space_group": "C2/m", "property": "altermagnetism and spin splitting", "method": {"name": "r²SCAN+U (U = 1.7 eV on Mn)", "program": "dft", "known_error": "Its classing of a given order agreed with a second analysis for all 137 antiferromagnets in our tests, so it is as sure as the calculated order and structure."}, "notes": ["The remaining notes are on the crystal's structure and ground state.", "In our tests on oxides of divalent Mn or Ni, the gap in r²SCAN with a U was mostly too narrow, by up to 1.8 eV.", "r²SCAN+U can choose the wrong magnetic order, or give one to a crystal that really has none."], "structure": {"cell": {"a": 10.498, "b": 5.771, "c": 4.881, "beta": 109.36}, "sites": [["Mn", "4i", 0.2809, 0, 0.8461], ["Ge", "2a", 0, 0, 0], ["Ge", "4h", 0, 0.2629, 0.5], ["O", "4i", 0.1007, 0, 0.4046], ["O", "4i", 0.3935, 0, 0.5618], ["O", "8j", 0.1067, 0.2236, 0.8926]], "relaxed_in": "r²SCAN+U (U = 1.7 eV on Mn)", "starting_structure": "a calculated one from the Alexandria database"}, "values": {"is_altermagnet": false, "largest_spin_moment_within_a_sphere_μB": 4.19}, "ground_state": {"method": "r²SCAN+U", "program": "dft", "energy_above_hull_meV_per_atom": 4, "magnetic_order": "antiferromagnetic"}, "notes_on_the_results": {"notes": ["In the calculated order, spins are parallel out to 3.41 Å, and opposed in 2/3 of the Mn–Mn pairs at 4.33 Å and in all at 4.88 Å. The real crystal's pattern can be another.", "It isn't an altermagnet, since a translation takes one spin's atoms to the other's, which makes the two spins' bands the same at every k-point. None of the orders that were searched is one."]}}